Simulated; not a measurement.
{"formula": "Ba2MgZn4Al3", "space_group": "P-4m2", "property": "Bader charges", "method": {"name": "r²SCAN, with Bader's analysis of the density", "program": "our DFT code", "known_error": "In our tests on over 100 crystals, our DFT code's and VASP's mean charges of an element differed by 0.01 e in the median, and by about 0.3 e at most, in perchlorates, where our DFT code's match a calculation with all the electrons."}, "notes": ["Sites are numbered by element in the order of the structure's list, and are given only where an element's atoms differ by 0.05 e or more.", "A Bader charge is not an oxidation state: in a salt it's usually smaller, and in an alloy it also counts how the atoms share the space.", "Our own script averages the atoms' charges, and gives any maximum of the density on a bond between two like atoms of a non-metal or metalloid to those atoms.", "Electrons between the atoms, as in an electride, count as an atom's unless the density has a maximum there."], "caution": "The crystal's structure or ground state is in some doubt; see the notes after the results.", "values": {"mean_charges_e": {"Ba": 1.17, "Mg": 1.34, "Zn": -1.05, "Al": 0.17}, "charges_of_unlike_sites_e": {"Zn1": -0.75, "Zn2": -0.75, "Zn3": -1.35, "Al1": -0.03, "Al2": 0.26}, "mean_basin_volumes_Å3": {"Ba": 27.1, "Mg": 9.1, "Zn": 26.6, "Al": 21.0}}, "structure": {"cell": {"a": 4.594, "c": 11.028}, "sites": [["Ba", "2g", 0, 0.5, 0.2592], ["Mg", "1a", 0, 0, 0], ["Zn", "1c", 0.5, 0.5, 0.5], ["Zn", "1d", 0, 0, 0.5], ["Zn", "2g", 0, 0.5, 0.8654], ["Al", "1b", 0.5, 0.5, 0], ["Al", "2g", 0, 0.5, 0.6213]], "relaxed_in": "r²SCAN", "starting_structure": "a calculated one from the Alexandria database"}, "ground_state": {"method": "r²SCAN", "program": "our DFT code", "energy_above_hull_meV_per_atom": 35, "magnetic_order": "ferromagnetic", "kind_of_order_is_decided_in_this_method": false}, "notes_on_the_results": {"notes": ["The remaining notes are on the crystal's structure and ground state.", "The magnetic order is undecided, since no order with opposed spins was tried. DFT often gives a metal weak moments that the real one lacks, so this one's may not be real."]}, "run_times": {"this_property": ["Our DFT code, r²SCAN single point with Bader charges (10 atoms, 384 k-points, spin-polarised): 34 s on 16 vCPUs (AMD EPYC)."]}}